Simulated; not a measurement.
{"formula": "PbB2O3F2", "space_group": "P31m", "property": "dielectric response", "method": {"name": "r²SCAN perturbation theory, at 0 K", "program": "dft", "known_error": "In our tests of r²SCAN on salts of Pb or Bi, without spin–orbit coupling, the static permittivity was typically 17% from the measured one and up to 68% (12 crystals), and no electronic permittivity under 10 was compared with a measurement."}, "notes": ["r²SCAN can greatly overstate the polar distortion of a salt of Pb or Bi, and the frequencies and the static permittivity may then be well off.", "The indices and the reflectance, at normal incidence, hold well below the gap and above the vibrations, and the polarisability is by Clausius and Mossotti's relation. A single permittivity is a mean over directions, and the single index and the reflectance follow from the mean electronic permittivity. The principal indices are listed lowest first, and the birefringence is their spread.", "Tensors have x along a and y in the plane of a and b, and a Born tensor is that of the atom at its site's listed position, with a row for each direction of the field.", "The listed frequencies are harmonic, at Γ and transverse, with each degenerate set given once. Stability away from Γ wasn't calculated.", "The static permittivity is for a cell that keeps its shape, so it leaves out any part from a piezoelectric strain.", "The remaining notes are on the crystal's structure and ground state.", "The gap in r²SCAN is typically 20 to 30% too narrow, by our tests.", "With spin–orbit coupling a gap in r²SCAN is usually too narrow, so it needn't be nearer the real one than the gap without."], "structure": {"cell": {"a": 4.527, "c": 4.716}, "sites": [["Pb", "1a", 0, 0, 0], ["B", "2b", "1/3", "2/3", 0.4364], ["O", "3c", 0.3998, 0, 0.3381], ["F", "2b", "1/3", "2/3", 0.7451]], "relaxed_in": "r²SCAN", "starting_structure": "a calculated one from the Open Quantum Materials Database"}, "values": {"static_permittivity": 12.7, "electronic_permittivity": 3.24, "ionic_permittivity": 9.42, "refractive_index": 1.8, "principal_refractive_indices": [1.798, 1.798, 1.805], "birefringence": 0.007, "reflectance_below_the_gap": 0.082, "electronic_polarisability_Å3_per_formula_unit": 8.55, "static_permittivity_tensor": [[13.5, 0, 0], [0, 13.5, 0], [0, 0, 11.0]], "electronic_permittivity_tensor": [[3.23, 0, 0], [0, 3.23, 0], [0, 0, 3.26]], "born_charges_e": [{"site": "Pb", "mean": 3.18, "tensor": [[3.19, 0, 0], [0, 3.19, 0], [0, 0, 3.17]]}, {"site": "B", "mean": 2.62, "tensor": [[2.64, -0.24, 0], [0.24, 2.64, 0], [0, 0, 2.57]]}, {"site": "O", "mean": -1.93, "tensor": [[-1.81, 0, -0.55], [0, -2.46, 0], [-0.47, 0, -1.52]]}, {"site": "F", "mean": -1.31, "tensor": [[-1.03, 0.02, 0], [-0.02, -1.03, 0], [0, 0, -1.88]]}], "infrared_active_frequencies_cm-1": [101, 139, 216, 326, 384, 513, 701, 735, 939, 949, 996], "permittivity_that_each_adds": [5.71, 2.13, 0.07, 0.01, 0.04, 0.02, 0.0, 0.22, 0.56, 0.41, 0.25], "other_optical_frequencies_cm-1": [451, 794, 1007], "highest_polar_longitudinal_frequency_cm-1": 1143}, "ground_state": {"method": "r²SCAN", "program": "dft", "energy_above_hull_meV_per_atom": 0, "magnetic_order": "none"}, "notes_on_the_results": {"notes": ["Of the 9.42 that the ions add to the mean permittivity, 5.71 comes from the vibration at 101 cm⁻¹ (kinetic energy 33% O, 33% Pb, 21% F and 12% B) and 2.13 from that at 139 cm⁻¹ (33% Pb, 33% O and 26% F). The polar vibrations' mean frequency, weighted by what each adds and taken over inverse squares, is 118 cm⁻¹.", "The lowest optical vibration's kinetic energy is 33% O, 33% Pb, 21% F and 12% B, and the highest one's 92% O."]}, "run_times": {"this_property": ["r²SCAN DFPT Γ-point phonons, permittivity and Born charges with their ground state (8 atoms, 5×5×5 k-mesh, further k-points of its own for the field's response): 14 s on 16 vCPUs (AMD EPYC)."]}}